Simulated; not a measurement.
{"formula": "Bi5O7F", "space_group": "C2/m", "property": "band gap under pressure", "method": {"name": "r²SCAN+rVV10, from cells of slightly less and more volume with the shape and atoms relaxed, at 0 K", "program": "dft", "known_error": "In our tests of r²SCAN on nine mostly stiff crystals without moments, the gap's dE/d ln V was on average 1.0 eV from the measured one and its dE/dP 7 meV per GPa, though a soft crystal's error per GPa can be many times that."}, "notes": ["The slopes leave out spin–orbit coupling, which can change them.", "The remaining notes are on the crystal's structure and ground state.", "Without spin–orbit coupling, a wide gap in r²SCAN+rVV10 of an oxide of Bi is typically within about 10% of the measured edge of absorption.", "With spin–orbit coupling a gap in r²SCAN+rVV10 is usually too narrow, so it needn't be nearer the real one than the gap without."], "caution": "Some of these results are doubtful; see the notes after them.", "values": {"gap_slope_with_pressure_meV_per_GPa": null, "gap_slope_with_log_volume_eV": null, "least_direct_gap_slope_with_log_volume_eV": null, "hydrostatic_bulk_modulus_GPa": null}, "structure": {"cell": {"a": 18.695, "b": 4.048, "c": 13.233, "beta": 117.39}, "sites": [["Bi", "4i", 0.0196, 0, 0.2698], ["Bi", "4i", 0.1095, 0, 0.071], ["Bi", "4i", 0.2139, 0, 0.8522], ["Bi", "4i", 0.2902, 0, 0.6444], ["Bi", "4i", 0.3991, 0, 0.4705], ["O", "4i", 0.0669, 0, 0.4501], ["O", "4i", 0.1258, 0, 0.2455], ["O", "4i", 0.1792, 0, 0.6779], ["O", "4i", 0.2308, 0, 0.085], ["O", "4i", 0.2807, 0, 0.4524], ["O", "4i", 0.333, 0, 0.8639], ["O", "4i", 0.4331, 0, 0.6604], ["F", "4i", 0.4646, 0, 0.0937]], "relaxed_in": "r²SCAN+rVV10", "starting_structure": "a calculated one from the Alexandria database"}, "ground_state": {"method": "r²SCAN+rVV10", "program": "dft", "energy_above_hull_meV_per_atom": 72, "band_gap_eV": 2.56, "band_gap_with_spin_orbit_eV": 2.44, "magnetic_order": "none"}, "notes_on_the_results": {"notes": ["Under pressure the structure rearranges, with atoms moving by up to 0.16 Å, so the numbers that follow may be far off, and don't count as results. With 2% less and more volume (steps of 0.02 in ln V), and the shape and atoms relaxed, the pressure changes by +0.61 and −0.53 GPa, which is a bulk modulus of 28.6 GPa. Each 1% of volume changes a by 1.10%, b by −0.13% and c by 0.65%, and the angles too. The r²SCAN+rVV10 gap changes by +30 meV when squeezed and by −9 meV when stretched. Those make no single slope. The squeezed side alone gives a dE/d ln V of −1.51 eV and the stretched side −0.45, and neither counts as a result. The least direct gap changes by +16 meV when squeezed and by −28 meV when stretched. Those make no single slope. The squeezed side alone gives a dE/d ln V of −0.79 eV and the stretched side −1.38, and neither counts as a result.", "Its elastic constants didn't settle whether the structure is mechanically stable, and these results are for it with its symmetry kept.", "The remaining notes are on the crystal's structure and ground state.", "Another structure of this formula, one from the Materials Project in space group Ibca, lies 26 meV per atom below the crystal."]}, "run_times": {"this_property": ["r²SCAN+rVV10 relaxation in a fixed cell, 9 runs (26 atoms, 108 k-points): from 47 s (1 step) to 3.0 min (9 steps) on 16 vCPUs (Intel Xeon), summing to 18 min.", "r²SCAN+rVV10 single point with band energies, 3 runs (26 atoms): from 28 s (24 k-points, bands at 36 k-points) to 36 s (24 k-points, bands at 34 k-points) on 16 vCPUs (Intel Xeon), summing to 93 s.", "Together these used 5.1 vCPU-hours."]}}